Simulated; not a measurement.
{"formula": "RhPd8Cu2", "space_group": "C2/m", "property": "magnetic ground state among collinear orders", "method": {"name": "r²SCAN", "program": "dft", "known_error": "On metals with no moment on V to Ni or in an f shell in our tests, it told rightly whether a magnet has a net moment or is an antiferromagnet in 4 of 7, gave moments to 7 of 18 that have no magnetic order, and made weak magnets' moments several times too large. Its competing phases and elements may have used any of our builds. Put on one zero, their energies agreed within 0.13 meV per atom in nine of ten, but about one magnetic run in fifty ended in another state."}, "notes": ["The moments are spins alone, and a site's is that within a sphere whose radius is about 0.4 of its atom's shortest bond.", "A label such as Pd1 counts that element's sites, in the structure's order.", "r²SCAN can give a metal moments that are too large, or that the real one lacks, and can choose the wrong order."], "caution": "Some of these results are doubtful; see the notes after them.", "values": {"magnetic_order": "ferromagnetic", "kind_of_order_is_decided_in_this_method": true, "net_moment_μB_per_formula_unit": 2.76, "magnetisation_T": 0.2, "site_moments_μB": {"Rh": 0.82, "Pd1": 0.22, "Pd2": 0.26, "Pd3": 0.26, "Pd4": 0.23, "Cu": 0.05}, "spin_polarisation_at_fermi_level_percent": -11, "list_of_orders": [{"order": "parallel spins", "energy_meV_per_magnetic_atom": 0}, {"order": "spins opposed in none of the Rh–Rh pairs at 3.83 Å, none at 6.08 Å and half at 7.23 Å", "energy_meV_per_magnetic_atom": 16.6}, {"order": "spins opposed in all of the Rh–Rh pairs at 3.83 Å, all at 6.08 Å and half at 7.23 Å", "energy_meV_per_magnetic_atom": 31}, {"order": "spins opposed in none of the Rh–Rh pairs at 3.83 Å, none at 6.08 Å and all at 7.23 Å (0.6 μB on Rh)", "energy_meV_per_magnetic_atom": 32}]}, "structure": {"cell": {"a": 13.95, "b": 3.834, "c": 6.083, "beta": 104.9}, "sites": [["Rh", "2a", 0, 0, 0], ["Pd", "4i", 0.0906, 0, 0.4454], ["Pd", "4i", 0.1809, 0, 0.9149], ["Pd", "4i", 0.2729, 0, 0.3655], ["Pd", "4i", 0.4562, 0, 0.2619], ["Cu", "4i", 0.3624, 0, 0.8175]], "relaxed_in": "r²SCAN", "starting_structure": "a calculated one from the Alexandria database"}, "ground_state": {"method": "r²SCAN", "program": "dft", "energy_above_hull_meV_per_atom": 36}, "notes_on_the_results": {"notes": ["By their coarse meshes of k-points, the list's energies can be several meV off.", "The polarisation is averaged over about 0.1 eV, and is negative since it favours the minority spin.", "This is the lowest state found from eight collinear starts. The list's distances and energies, per Rh, are from rougher runs with fewer k-points, on the structure relaxed from parallel spins. With the two compared states relaxed and with the full k-points, the best other state of short period (spins opposed in all of the pairs at 3.83 Å, all at 6.08 Å and half at 7.23 Å) lies 23 meV per Rh higher. Most of the moment lies outside the spheres of the atoms that count as magnetic, so these energies aren't couplings between those atoms' spins. An order that turns over less often, as with two layers up and two down, or unevenly, as with one spin in four, lies closer to parallel spins, at +11.5 meV per Rh with the full k-points, but isn't counted as the best other state. The list leaves out further states, from +35 up.", "The ground state leaves out spin–orbit coupling, which is strong on Rh, and can change or remove the moments, and with them the order and any gap."]}}